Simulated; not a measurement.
{"formula": "NiGe", "space_group": "P4/nmm", "property": "relaxed structure and formation energy", "method": {"name": "r²SCAN", "program": "dft", "known_error": "On alloys and other crystals with few anions or none in our tests, it missed measured formation enthalpies by 0.05 eV per atom and volumes by 1.5% on average. Its competing phases and elements may have used any of our builds. Put on one zero, their energies agreed within 0.13 meV per atom in nine of ten, but about one magnetic run in fifty ended in another state."}, "notes": ["A learned potential took the relaxation's first steps, and DFT finished it. No distortion of lower symmetry was looked for, except any that an order of spins or orbitals brings, so the crystal may be unstable against one.", "The hull is built from a list of measured and predicted phases of these elements, in the same method. Most of those were relaxed by a learned potential and then loosely by DFT, which in a few left the potential's cell as it was.", "In our tests the cohesive energies of 22 transition metals missed by 0.4 eV per atom on average, and a compound carries its elements' errors in proportion.", "The states at the Fermi level are averaged over about 0.1 eV.", "The formation energy is relative to ferromagnetic fcc Ni and diamond Ge."], "values": {"formation_energy_eV_per_atom": -0.142, "energy_above_hull_meV_per_atom": 122, "cohesive_energy_eV_per_atom": 4.41, "band_gap_eV": 0.0, "states_at_fermi_level_per_eV_per_atom": 0.29, "unenhanced_sommerfeld_coefficient_mJ_per_K2_per_mol_of_atoms": 0.68, "density_g_per_cm3": 8.41, "volume_Å3_per_atom": 12.97, "magnetic_order": "none", "dimensions_of_bonding": 3, "is_polar": false, "nearest_neighbours_Å": {"Ni–Ge": 2.34}, "neighbours": {"Ni": "6 Ge (1 at 2.34, 1 at 2.43 and 4 at 2.48 Å) and 4 Ni at 2.77 Å", "Ge": "6 Ni (1 at 2.34, 1 at 2.43 and 4 at 2.48 Å) and 4 Ge at 2.82 Å"}, "lowest_mixture_of_other_formulas": [{"formula": "Ni3Ge2", "space_group": "Pnma", "share_of_atoms": 0.833, "formation_energy_eV_per_atom": -0.271, "structure_is_by_analogy": true}, {"formula": "Ge", "share_of_atoms": 0.167}], "energy_above_that_mixture_meV_per_atom": 84}, "measured": ["Measured on NiGe (Pnma): volume 13.40 Å³/atom (diffraction)."], "structure": {"origin_choice": 2, "cell": {"a": 3.297, "c": 4.77}, "sites": [["Ni", "2c", 0.25, 0.25, 0.1575], ["Ge", "2c", 0.25, 0.25, 0.6667]], "relaxed_in": "r²SCAN", "before_relaxation": {"source": "a calculated one from the Alexandria database", "space_group": "P4/nmm", "origin_choice": 2, "cell": {"a": 3.309, "c": 4.885}, "sites": [["Ni", "2c", 0.25, 0.25, 0.1567], ["Ge", "2c", 0.25, 0.25, 0.6678]]}}, "notes_on_the_results": {"notes": ["The crystal lies 122 meV per atom above another structure of this formula, a measured one (COD 9008935) in space group Pnma. That structure has a formation energy of −0.263 eV per atom and 13.3 Å³ per atom, and is listed with 8 atoms in its primitive cell. On its own mesh of k-points, that structure's gap is zero in r²SCAN.", "No lower state came from starting with parallel spins."]}, "run_times": {"relaxation_and_ground_state": ["The learned potential PET-OMat, first guess at the structure, which DFT may not use (4 atoms): 10 s on 4 vCPUs (Intel Xeon).", "r²SCAN single point, 4 runs (4 atoms): from 6 s (245 k-points, spin-polarised) to 8 s (640 k-points, spin-polarised, light settings) on 4 vCPUs (AMD EPYC), summing to 28 s.", "r²SCAN relaxation (4 atoms, 720 k-points, 5 steps): 10 s on 4 vCPUs (AMD EPYC).", "r²SCAN relaxation (4 atoms, 3,920 k-points, 6 steps): 12 s on 16 vCPUs (AMD EPYC).", "r²SCAN single point with band energies (4 atoms, 810 k-points, bands at 356 k-points): 10 s on 4 vCPUs (AMD EPYC).", "Together these used 7.1 vCPU-minutes."]}}